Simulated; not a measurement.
{"formula": "Sr4BiNTe", "space_group": "I4mm", "property": "band gap under pressure", "method": {"name": "r²SCAN+rVV10, from cells of slightly less and more volume with the shape and atoms relaxed, at 0 K", "program": "dft", "known_error": "In our tests of r²SCAN on nine mostly stiff crystals without moments, the gap's dE/d ln V was on average 1.0 eV from the measured one and its dE/dP 7 meV per GPa, though a soft crystal's error per GPa can be many times that."}, "notes": ["The slopes leave out spin–orbit coupling, which can change them.", "The remaining notes are on the crystal's structure and ground state.", "Without spin–orbit coupling, the gap in r²SCAN+rVV10 of a compound of Pb, Bi or Po can be far wider than the real one, as it is in PbTe and Bi₂Te₃.", "With spin–orbit coupling a gap in r²SCAN+rVV10 is usually too narrow, so it needn't be nearer the real one than the gap without."], "values": {"gap_slope_with_pressure_meV_per_GPa": -53.1, "gap_slope_with_log_volume_eV": 2.22, "least_direct_gap_slope_with_log_volume_eV": 2.72, "hydrostatic_bulk_modulus_GPa": 41.8}, "structure": {"cell": {"a": 5.073, "c": 17.073}, "sites": [["Sr", "2a", 0, 0, 0], ["Sr", "2a", 0, 0, 0.3198], ["Sr", "4b", 0, 0.5, 0.1603], ["Bi", "2a", 0, 0, 0.8003], ["N", "2a", 0, 0, 0.1457], ["Te", "2a", 0, 0, 0.5173]], "relaxed_in": "r²SCAN+rVV10", "starting_structure": "a calculated one, made by putting other elements into a structure from the Materials Project or the Crystallography Open Database and relaxing it with the learned potential PET-OMat"}, "ground_state": {"method": "r²SCAN+rVV10", "program": "dft", "energy_above_hull_meV_per_atom": 31, "band_gap_eV": 0.91, "band_gap_with_spin_orbit_eV": 0.68, "magnetic_order": "none"}, "notes_on_the_results": {"notes": ["With 2% less and more volume (steps of 0.02 in ln V), and the shape and atoms relaxed, the pressure changes by +0.87 and −0.80 GPa, which is a bulk modulus of 41.8 GPa. Each 1% of volume changes a by 0.33% and c by 0.33%.", "The r²SCAN+rVV10 gap changes by −45 meV when squeezed and by +44 meV when stretched, so dE/d ln V is 2.22 eV and dE/dP is −53.1 meV per GPa.", "The least direct gap changes by −55 meV when squeezed and by +54 meV when stretched, so its dE/d ln V is 2.72 eV and its dE/dP is −65.1 meV per GPa."]}, "run_times": {"this_property": ["r²SCAN+rVV10 relaxation in a fixed cell, 7 runs (7 atoms, 243 k-points): from 9 s (3 steps) to 18 s (4 steps) on 16 vCPUs (AMD EPYC), summing to 88 s.", "r²SCAN+rVV10 single point with band energies, 3 runs (7 atoms, bands at 30 k-points): from 13 s (75 k-points) to 15 s (100 k-points) on 4 vCPUs (AMD EPYC), summing to 43 s.", "Together these used 26 vCPU-minutes."]}}